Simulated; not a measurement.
{"formula": "In5GaSn2", "space_group": "Pbam", "property": "Bader charges", "method": {"name": "r²SCAN, with Bader's analysis of the density", "program": "our DFT code", "known_error": "In our tests on over 100 crystals, our DFT code's and VASP's mean charges of an element differed by 0.01 e in the median, and by about 0.3 e at most, in perchlorates, where our DFT code's match a calculation with all the electrons."}, "notes": ["A Bader charge is not an oxidation state: in a salt it's usually smaller, and in an alloy it also counts how the atoms share the space.", "Our own script averages the atoms' charges, and gives any maximum of the density on a bond between two like atoms of a non-metal or metalloid to those atoms.", "Electrons between the atoms, as in an electride, count as an atom's unless the density has a maximum there.", "The values leave out spin–orbit coupling.", "The remaining notes are on the crystal's structure and ground state.", "r²SCAN puts grey tin, the reference for Sn, about 0.1 eV per atom too far below white tin, the metal (against the real difference in Mehl et al., arXiv:2010.07168). So a metal's formation energy can be about 0.1 eV too high for each Sn atom, as our fit to measured intermetallics also finds, with a wide scatter. That changes its energy above the hull only where elemental Sn is a competing phase."], "structure": {"cell": {"a": 8.479, "b": 14.364, "c": 3.361}, "sites": [["In", "2a", 0, 0, 0], ["In", "4g", -0.0047, 0.2324, 0], ["In", "4h", 0.2205, 0.3798, 0.5], ["Ga", "2c", 0, 0.5, 0], ["Sn", "4h", 0.2255, 0.6162, 0.5]], "relaxed_in": "r²SCAN", "starting_structure": "a calculated one from the Alexandria database"}, "values": {"mean_charges_e": {"In": 0.06, "Ga": -0.13, "Sn": -0.09}, "mean_basin_volumes_Å3": {"In": 25.7, "Ga": 20.7, "Sn": 27.7}}, "ground_state": {"method": "r²SCAN", "program": "our DFT code", "energy_above_hull_meV_per_atom": 94, "magnetic_order": "none"}, "run_times": {"this_property": ["Our DFT code, r²SCAN single point with Bader charges (16 atoms, 216 k-points): 17 s on 16 vCPUs (AMD EPYC)."]}}